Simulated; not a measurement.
{"formula": "BaAg3Sn2", "space_group": "C2/m", "property": "Bader charges", "method": {"name": "r²SCAN, with Bader's analysis of the density", "program": "our DFT code", "known_error": "In our tests on over 100 crystals, our DFT code's and VASP's mean charges of an element differed by 0.01 e in the median, and by about 0.3 e at most, in perchlorates, where our DFT code's match a calculation with all the electrons."}, "notes": ["Sites are numbered by element in the order of the structure's list, and are given only where an element's atoms differ by 0.05 e or more.", "A Bader charge is not an oxidation state: in a salt it's usually smaller, and in an alloy it also counts how the atoms share the space.", "Our own script averages the atoms' charges, and gives any maximum of the density on a bond between two like atoms of a non-metal or metalloid to those atoms.", "Electrons between the atoms, as in an electride, count as an atom's unless the density has a maximum there.", "The values leave out spin–orbit coupling."], "structure": {"cell": {"a": 17.894, "b": 4.727, "c": 8.124, "beta": 115.11}, "sites": [["Ba", "4i", 0.1508, 0, 0.0793], ["Ag", "4i", 0.0257, 0, 0.3623], ["Ag", "4i", 0.3079, 0, 0.5404], ["Ag", "4i", 0.4109, 0, 0.3497], ["Sn", "4i", 0.1836, 0, 0.665], ["Sn", "4i", 0.4761, 0, 0.8074]], "relaxed_in": "r²SCAN", "starting_structure": "a calculated one from the Alexandria database"}, "values": {"mean_charges_e": {"Ba": 1.28, "Ag": -0.28, "Sn": -0.22}, "charges_of_unlike_sites_e": {"Ag1": -0.28, "Ag2": -0.33, "Ag3": -0.23}, "mean_basin_volumes_Å3": {"Ba": 29.6, "Ag": 22.2, "Sn": 29.7}}, "ground_state": {"method": "r²SCAN", "program": "our DFT code", "energy_above_hull_meV_per_atom": 62, "magnetic_order": "none"}, "run_times": {"this_property": ["Our DFT code, r²SCAN single point with Bader charges (12 atoms, 288 k-points): 34 s on 16 vCPUs (Intel Xeon)."]}}